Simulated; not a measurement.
{"formula": "V2O3(SeO4)2", "space_group": "C2/c", "property": "electric field gradients and quadrupole couplings", "method": {"name": "r²SCAN", "program": "dft", "known_error": "In our tests on 74 crystals, 83 quadrupole couplings of various elements lay typically 10% from the measured ones, and within 25% four times in five, though small ones can be far off."}, "notes": ["The gradients are for atoms at rest. Vzz is the tensor's principal value of largest size. A coupling is the size of eQVzz/h, for the isotope's tabulated quadrupole moment Q (Stone, IAEA, INDC(NDS)-0833, 2021). A site's number counts its element's sites in the structure's order.", "The remaining notes are on the crystal's structure and ground state.", "In our tests on thirteen oxides of pentavalent V, the gap in r²SCAN was from 13% narrower than the measured one to 30% wider, and more often wider."], "caution": "Some of these results are doubtful; see the notes after them.", "structure": {"cell": {"a": 15.398, "b": 5.567, "c": 9.815, "beta": 111.54}, "sites": [["V", "8f", 0.1214, 0.0863, 0.2933], ["Se", "8f", 0.1467, 0.3647, 0.5995], ["O", "4e", 0, 0.1123, 0.25], ["O", "8f", 0.0909, 0.4059, 0.1254], ["O", "8f", 0.0956, 0.1095, 0.6181], ["O", "8f", 0.1474, 0.3634, 0.4306], ["O", "8f", 0.1514, 0.1157, 0.9113], ["O", "8f", 0.2445, 0.151, 0.2805]], "relaxed_in": "r²SCAN", "starting_structure": "a calculated one from the Materials Project"}, "values": {"sites": {"V": {"Vzz_1e21_V_per_m2": 5.29, "asymmetry": 0.89, "Vzz_axis": "at 89° to its shortest bond (to O)", "isotope": "51V", "quadrupole_coupling_size_MHz": 6.65, "highest_NQR_line_MHz": 1.3}, "Se": {"Vzz_1e21_V_per_m2": -6.93, "asymmetry": 0.13}, "O1": {"Vzz_1e21_V_per_m2": 3.47, "asymmetry": 0.33, "isotope": "17O", "quadrupole_coupling_size_MHz": 2.15, "highest_NQR_line_MHz": 0.631}, "O2": {"Vzz_1e21_V_per_m2": 19.0, "asymmetry": 0.06, "isotope": "17O", "quadrupole_coupling_size_MHz": 11.8, "highest_NQR_line_MHz": 3.53}, "O3": {"Vzz_1e21_V_per_m2": 16.9, "asymmetry": 0.29, "isotope": "17O", "quadrupole_coupling_size_MHz": 10.5, "highest_NQR_line_MHz": 3.1}, "O4": {"Vzz_1e21_V_per_m2": 17.5, "asymmetry": 0.25, "isotope": "17O", "quadrupole_coupling_size_MHz": 10.9, "highest_NQR_line_MHz": 3.22}, "O5": {"Vzz_1e21_V_per_m2": -3.43, "asymmetry": 0.85, "isotope": "17O", "quadrupole_coupling_size_MHz": 2.12, "highest_NQR_line_MHz": 0.576}, "O6": {"Vzz_1e21_V_per_m2": 17.3, "asymmetry": 0.22, "isotope": "17O", "quadrupole_coupling_size_MHz": 10.7, "highest_NQR_line_MHz": 3.18}}}, "ground_state": {"method": "r²SCAN", "program": "dft", "energy_above_hull_meV_per_atom": 28, "magnetic_order": "none"}, "notes_on_the_results": {"notes": ["By Löwdin's projections, V's d orbitals hold 3.19 electrons, and dxy + dx²−y² − (dxz + dyz)/2 − dz² is +0.22, with z along the axis of Vzz. These counts move charge from anions to cations, so they compare only between sites with like neighbours, and to about 0.03 electron. A positive imbalance makes Vzz more positive, but uneven p orbitals, which aren't counted, often outweigh it.", "Where the asymmetry is near 1, Vzz's sign and axis say little."]}, "run_times": {"this_property": ["r²SCAN single point with electric field gradients (30 atoms, 108 k-points): 12 s on 16 vCPUs (AMD EPYC).", "r²SCAN single point (30 atoms, 108 k-points): 16 s on 16 vCPUs (AMD EPYC).", "Together these used 7.5 vCPU-minutes."]}}